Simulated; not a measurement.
{"fragment": "CH3C(CH)O", "formula": "C3H4O", "face": "NiSi₂(111)", "about": "Part of a network of reactions for the thermal atomic layer deposition of NiSi2 on itself. The slab was cut from the crystal at rev-vdW-DF2's lattice (a = 5.437 Å), and is 10.9 Å thick, with its lowest 50% of atoms held and Si outermost. In rev-vdW-DF2 it had the lowest surface energy of 18 endings of 9 low-index faces that aren't polar, each in its smallest cell, at chemical potentials midway between those of the film's equilibria with its two neighbouring solids. In rev-vdW-DF2's tests of this slab with Cl, CO and an adatom, a finer k-mesh than the energies' moved an energy of adsorption by up to 0.02 eV (2.5%), a wider cell (where the site was the same) by 0.009 eV (1.1%), and more held layers by 0.01 eV (1.2%), where the percentages are of those energies' mean size.", "method": "Plane-wave PAW DFT. rev-vdW-DF2 made the structures and vibrations, from starts that learned potentials proposed, and r²SCAN+rVV10, optB88-vdW and RPBE are single points on those structures. optB88-vdW is close kin to rev-vdW-DF2, so their agreement shows little, and RPBE has no dispersion, so it binds large fragments too weakly. A star marks what is adsorbed. Each fragment is alone in its cell on a clean face, where a film that grows is crowded and rough. Energies are electronic, with no zero-point energy unless they say so. The slab is Ni36Si72, with its lowest 54 atoms held, in a cell of 1.15 nm² by 27.5 Å, with a dipole correction. Its k-mesh is 2×2 shifted for structures and 3×3 shifted for energies, which are extrapolated from a Gaussian smearing of 0.2 eV. Each energy had a search for lower electronic states. rev-vdW-DF2's also tested for a magnet, and the other methods have spin only where it found one. Free molecules and solids were relaxed in rev-vdW-DF2 too, in cells and meshes of their own, and each method has one cutoff for them and the slab. Atoms count as bonded within 1.22 times the sum of their covalent radii plus 0.1 Å, and hollows of different stacking aren't told apart. Wavenumbers are with the slab held still, so by the reduced mass the stretch of a bond to one of its atoms is too low, by up to about half where that atom is much the lighter.", "search": "The learned potential PET-MAD relaxed 112 starts, which were made by docking it at random sites. It then tried 64 changes to the lowest. Another learned potential relaxed 144 more starts. DFT relaxed 2 of the proposed structures.", "known_errors": ["Against 9 binding energies of H, O and small molecules on Ru, Rh and Ir, derived from measurements, the mean absolute error was 0.33 eV (29% of the mean size) in rev-vdW-DF2, 0.49 (43%) in r²SCAN+rVV10, 0.33 (29%) in optB88-vdW and 0.29 (25%) in RPBE. In rev-vdW-DF2, all of them were too strong. RPBE's error is mostly that of NH₃ and two alkanes, which it binds too weakly or not at all. In rev-vdW-DF2, 7 differences between them of over 0.2 eV (0.61 on average) were 25% off, and 100% had the right sign. So rev-vdW-DF2 missed our pass mark (0.2 eV and 25%, with differences under 50% off and 85% right in sign). Trends between faces are barely tested. No measured case had a halogen, a precursor or a large ligand, or was on Mo or a compound.", "A random 75 early fragments were searched again, about three times as hard and from another seed. In rev-vdW-DF2 that found a state over 0.1 eV lower (3% of a mean formation energy) in 6 of them, by at most 0.8 eV. The larger ones among them had had about 50 to 65 starts on PET-MAD, where later ones have 112."], "formation_energy_eV": {"reaction": "3 CH4(g) + H2O(g) → CH3C(CH)O* + 5 H2(g)", "rev-vdW-DF2": 2.33, "r²SCAN+rVV10": 2.59, "optB88-vdW": 2.16, "RPBE": 3.32, "range": "1.16 eV, 45% of their mean size (0.43 eV without RPBE)", "signs": "agree"}, "in_rev-vdW-DF2": {"bonded": "C to 1 Si; O to 1 Si", "bonds_to_the_slab_Å": {"C1–Si(s)": [1.86], "O8–Si(s)": [1.69]}, "own_bonds_Å": {"C1–H2": 1.1, "C1–C3": 1.36, "C3–C4": 1.5, "C4–H5": 1.1, "C4–H6": 1.09, "C4–H7": 1.1, "C3–O8": 1.36}, "bader_charge_e": -1.45, "bader_charges_e": {"C1": -0.74, "H2": 0.03, "C3": 0.53, "C4": 0.04, "H5": 0.03, "H6": 0.01, "H7": 0.02, "O8": -1.37}, "work_function_eV": {"clean": 4.74, "with_it": 4.41}, "largest_move_of_a_slab_atom_Å": 0.22, "poses_and_their_eV_above_it_on_the_structures_mesh": [["C to 1 Si; O to 1 Si", 0.0], ["C to 1 Ni and 1 Si; O to 1 Si", 0.23]], "structure_Å": "C1 0.00 0.00 1.83; H2 0.41 0.68 2.59; C3 -0.63 -1.09 2.36; C4 -0.71 -1.34 3.83; H5 -0.25 -2.31 4.07; H6 -0.22 -0.55 4.41; H7 -1.77 -1.41 4.14; O8 -1.27 -2.09 1.69; Si(s) 0.32 0.49 0.07; Si(s) -1.45 -2.58 0.07"}, "run_times": ["a search for a fragment's poses with the learned potential PET-MAD (116 atoms): 984 s on 16 vCPUs (Intel Xeon).", "relaxations with a learned potential, and not DFT (116 atoms): 19 s on one shared H100.", "rev-vdW-DF2 relaxation of a slab, 3 runs (108 to 116 atoms): 33 to 509 s each on 16 vCPUs (AMD EPYC, Intel Xeon).", "rev-vdW-DF2 single point on a slab, with a search for lower electronic states, 3 runs (108 to 116 atoms): 26 to 305 s each on 16 vCPUs (AMD EPYC).", "r²SCAN+rVV10 single point on a slab, with a search for lower electronic states, 2 runs (108 to 116 atoms): 128 to 196 s each on 16 vCPUs (AMD EPYC).", "optB88-vdW single point on a slab, with a search for lower electronic states, 2 runs (108 to 116 atoms): 47 to 60 s each on 16 vCPUs (AMD EPYC).", "RPBE single point on a slab, with a search for lower electronic states, 2 runs (108 to 116 atoms): 44 to 45 s each on 16 vCPUs (AMD EPYC).", "rev-vdW-DF2 force constants of an adsorbate by finite differences in the DFT code, 2 runs (116 atoms): 352 to 468 s each on 16 vCPUs (AMD EPYC)."]}